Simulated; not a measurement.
{"formula": "GeO2", "space_group": "P4_2/mnm", "property": "the elastic constants, and the bulk, shear and Young's moduli, in HSE06+D3", "method": {"name": "small strains in HSE06, starting from the crystal as relaxed in HSE06+D3", "program": "dft", "run_in": "HSE06+D3", "as_run": ["The DFT code strained the relaxed crystal in HSE06+D3. Its stresses are corrected for a coarse k-mesh by runs of r²SCAN+rVV10."], "in_general": "The crystal is relaxed in HSE06, with D3 dispersion if its ground state is in HSE06+D3 or has layers, chains or molecules, and strained slightly along each independent direction, in its magnetic order. Each cell's atoms are relaxed on a coarse k-mesh, and r²SCAN's change of stress on a fine one corrects for that, except in magnetic, correlated or nearly gapless insulators. The moduli are Hill's means at 0 K. The DFT code relaxes the crystal and each strained cell's atoms, and gives the stresses. Our own scripts combine them and fit the constants."}, "notes": ["The DFT code strained the relaxed crystal in HSE06+D3. Its stresses are corrected for a coarse k-mesh by runs of r²SCAN+rVV10."], "values": {"bulk_modulus_in_HSE06+D3_in_GPa": 268, "shear_modulus_in_HSE06+D3_in_GPa": 155, "Young's_modulus_in_HSE06+D3_in_GPa": 391}, "structure": {"cell": {"a": 4.379, "c": 2.854}, "sites": [["Ge", "2a", 0, 0, 0], ["O", "4f", 0.3057, 0.3057, 0]], "relaxed_in": "HSE06+D3", "starting_structure": "a measured one from the Crystallography Open Database"}, "notes_on_the_results": {"notes": ["Elastic constants in GPa (atoms relaxed under strains of about 1%, x along a and y in the plane of a and b): C₁₁ = 348, C₁₂ = 202, C₁₃ = 189, C₃₃ = 618, C₄₄ = 165, C₆₆ = 277.", "A polycrystal, by Hill's mean: bulk modulus 268 GPa, shear modulus 155 GPa, Young's modulus 391 GPa, Poisson's ratio 0.26.", "Held at HSE06+D3's lattice and not its own, and with its atoms relaxed, r²SCAN+rVV10 gives a bulk modulus of 277 GPa and a shear modulus of 152 GPa."]}, "run_times": {"this_calculation": ["r²SCAN+rVV10 relaxation in a fixed cell for the elastic constants, 3 runs (6 atoms, 320 k-points, 3 steps): 6 to 8 s each on 4 vCPUs (AMD EPYC), summing to 21 s.", "r²SCAN+rVV10 relaxation in a fixed cell for the elastic constants, 2 runs (6 atoms, 320 k-points): 6 s (3 steps) and 6 s (4 steps) on 16 vCPUs (AMD EPYC).", "HSE06+D3 relaxation in a fixed cell for the elastic constants, 4 runs (6 atoms, 108 k-points): from 17 s to 40 s (both of those: 3 steps) on 16 vCPUs, summing to 1.8 min.", "r²SCAN+rVV10 single point for the elastic constants, 8 runs (6 atoms): from 3 s (108 k-points) to 7 s (320 k-points) on 4 vCPUs (Intel Xeon), summing to 34 s.", "Together these used 36 vCPU-minutes."]}}